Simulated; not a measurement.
{"formula": "ErSi", "space_group": "Cmcm", "property": "relaxed structure and ground state", "method": {"name": "PBE0", "program": "our DFT code", "in_general": "The crystal is relaxed with density functional theory in our DFT code, a plane-wave PAW code, using PBE0, a hybrid functional with a quarter of exact exchange, with spin. DFT starts from a learned potential's guess (PET-MAD or PET-OMat) where that lies near the starting structure, and from the starting structure too where the guess goes far. A few collinear magnetic orders are tried wherever a moment survives, and the relaxation keeps the starting symmetry unless such an order lowers it. All this is at 0 K, for perfectly ordered crystals, without zero-point energy, spin–orbit coupling, a Hubbard U or long-range dispersion forces. Here r²SCAN relaxes each crystal first and searches its magnetic orders. PBE0 then relaxes it again on a coarser k-mesh, and its energy is corrected to the usual mesh by the change that r²SCAN shows between the two. In HSE06, where we tested it, that leaves an error of about 2 meV per atom in an insulator, and up to 20 in a metal. Where both functionals give a crystal no moments and a gap of over 0.15 eV, and r²SCAN shows that the coarser mesh displaces its structure, that is corrected in the same way.", "caveats": ["Holding 4f in the core can leave false steps in formation energy against La and Lu, which keep it in the valence. We haven't measured them in PBE0. A frozen 4f shell overstates the lanthanides' contraction. In our r²SCAN tests against measured cells, insulators' volumes were typically 2% too large with Pr or Nd and 1 to 2% too small with Dy to Tm, against 0.5% too large with Y, La or Lu.", "Our PAW files hold the 4f electrons of Er in the core, as those of a trivalent ion, so its 4f moments and levels are left out unless a method treats that shell by name."]}, "notes": ["Er is calculated as trivalent, with its 4f electrons held in the core, so their moment and levels are left out. Its PAW file is pslibrary's, regenerated by Quantum ESPRESSO 7.5's atomic code with an added f projector that was set by agreement with VASP.", "Holding 4f in the core can leave false steps in formation energy against La and Lu, which keep it in the valence. We haven't measured them in PBE0. A frozen 4f shell overstates the lanthanides' contraction. In our r²SCAN tests against measured cells, insulators' volumes were typically 2% too large with Pr or Nd and 1 to 2% too small with Dy to Tm, against 0.5% too large with Y, La or Lu.", "PBE0 began from r²SCAN's result, and ran on a coarser k-mesh. Its energy is corrected to the usual mesh by the change that r²SCAN shows between the two, which in a metal leaves it uncertain by 5 to 20 meV per atom."], "structure": {"cell": {"a": 4.221, "b": 10.404, "c": 3.774}, "sites": [["Er", "4c", 0, 0.1405, 0.25], ["Si", "4c", 0, 0.4229, 0.25]], "relaxed_in": "PBE0", "starting_structure": "a measured one from the Crystallography Open Database", "before_relaxation": {"space_group": "Cmcm", "cell": {"a": 4.195, "b": 10.353, "c": 3.779}, "sites": [["Er", "4c", 0, 0.142, 0.25], ["Si", "4c", 0, 0.413, 0.25]]}}, "values": {"volume_Å3_per_atom": 20.71, "density_g_per_cm3": 7.83, "formation_energy_eV_per_atom": -0.882, "band_gap_eV": 0.0, "magnetic_order_without_4f_moments": "none"}, "measured": ["Measured at an unlisted temperature: a = 4.195 Å, b = 10.353 Å and c = 3.779 Å (Thuéry et al., Journal of Magnetism and Magnetic Materials 109, 197, 1992; COD 1528129). The relaxed volume is 1.0% larger. In the measured cell, the relaxed fractional coordinates put every atom within 0.11 Å of its measured place."], "notes_on_the_results": {"notes": ["Relaxed ErSi: space group Cmcm, 4 atoms in the primitive cell, 20.71 Å³ per atom, 7.83 g/cm³", "Neighbours: Er has 7 Si (4 at 2.91, 1 at 2.94 and 2 at 3.10 Å) and 6 Er (2 at 3.48 and 4 at 3.63 Å). Si has 2 Si at 2.48 Å (99° apart) and 7 Er (4 at 2.91, 1 at 2.94 and 2 at 3.10 Å).", "Formation energy: −0.882 eV per atom, from hcp Er (space group P6_3/mmc, with weak ferromagnetic 5d moments in PBE0) and Si (space group Fd-3m).", "Magnetism: no moments. Er's 4f moment is left out, since its 4f electrons are held in the core. No lower state with moments came from a search in r²SCAN.", "r²SCAN had relaxed the crystal to 20.83 Å³ per atom.", "Band gap (PBE0): none, so it is a metal."]}, "run_times": {"this_calculation": ["Our DFT code, r²SCAN single point, 12 runs: from 3 s (4 atoms, 432 k-points, light settings) to 40 s (4 atoms, 2,688 k-points) on 4 vCPUs, summing to 1.7 min.", "Our DFT code, r²SCAN single point, 2 runs (8 atoms, spin-polarised, light settings): 6 s (240 k-points) and 7 s (200 k-points) on 16 vCPUs.", "Our DFT code, r²SCAN relaxation (4 atoms, 448 k-points, 5 steps): 10 s on 4 vCPUs (AMD EPYC).", "Our DFT code, r²SCAN relaxation (4 atoms, 2,600 k-points, 5 steps): 15 s on 16 vCPUs (Intel Xeon).", "Our DFT code, PBE0 relaxation (4 atoms, 256 k-points, 6 steps): 2.9 min on 16 vCPUs (AMD EPYC).", "Together these used 62 vCPU-minutes."]}}